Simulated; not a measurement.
{"formula": "K2ZnCr2O8·2H2O", "space_group": "C2/c", "property": "effective masses", "method": {"name": "r²SCAN without spin–orbit coupling or phonons, as the bare bands' conductivity masses, averaged over each edge's carriers at 300 K", "program": "The DFT code and BoltzTraP2 26.3.1"}, "notes": ["A carrier's mass is the harmonic mean over directions.", "The distance to the next band is the least at one k-point, among the states within 0.1 eV of the edge.", "A density-of-states mass gives the effective density of states at 300 K, and can lie under the conductivity mass where a band isn't parabolic.", "Values are capped at 50 mₑ. A heavier mass is only rough, and the interpolation's noise can make it far too light.", "Coordinates of k are in the reciprocal axes of the conventional cell.", "The remaining notes are on the crystal's structure and ground state.", "In a chromate or an alkali metal's vanadate, the gap in r²SCAN can be too wide, as four were by 15 to 23% in our tests."], "caution": "Some of these results are doubtful; see the notes after them.", "structure": {"cell": {"a": 14.933, "b": 5.625, "c": 12.317, "beta": 116.87}, "sites": [["K", "8f", 0.1338, 0.1709, 0.0497], ["Zn", "4e", 0, 0.1486, 0.25], ["Cr", "8f", 0.1117, 0.3484, 0.7118], ["O", "8f", 0.0373, 0.4187, 0.1589], ["O", "8f", 0.0457, 0.0982, 0.6626], ["O", "8f", 0.1465, 0.1709, 0.3946], ["O", "8f", 0.1646, 0.3552, 0.86], ["O", "8f", 0.1973, 0.3623, 0.6645], ["H", "8f", 0.1545, 0.3432, 0.4065], ["H", "8f", 0.1979, 0.1312, 0.3685]], "relaxed_in": "r²SCAN", "starting_structure": "a calculated one from the Materials Project"}, "values": {"electron_mass_mₑ": 6.3, "electron_masses_by_direction_mₑ": {"along b": 2.8, "along [101]": 8.9, "at 12° from [10−1]": "over 50"}, "electron_density_of_states_mass_mₑ": 8.9, "effective_density_of_conduction_states_at_300_K_per_cm3": 6.7e+20, "conduction_bottom_at": "zone-boundary point k = (0.5, 0.5, −0.5)", "distance_to_the_next_conduction_band_eV": 0.0, "hole_mass_mₑ": 10, "hole_masses_by_direction_mₑ": {"along b": 5.5, "at 3° from [10−1]": 13, "at 9° from [101]": 32}, "hole_density_of_states_mass_mₑ": 8.0, "effective_density_of_valence_states_at_300_K_per_cm3": 5.7e+20, "valence_top_at": "Γ", "distance_to_the_next_valence_band_eV": 0.0}, "ground_state": {"method": "r²SCAN", "program": "dft", "energy_above_hull_meV_per_atom": 0, "magnetic_order": "none"}, "notes_on_the_results": {"notes": ["Electrons, whose edge lies at the zone-boundary point k = (0.5, 0.5, −0.5): 2.80 mₑ along b, 8.92 along [101] and 180 at 12° from [10−1], with a harmonic mean of 6.32. Their density-of-states mass, with all bands and valleys, is 8.93 mₑ. At the edge's own wavevector, the next band lies 0.08 eV higher. Among the states within 0.1 eV of the edge, that vertical distance falls to zero."], "on_the_method": {"known_error": "We have no test on bands as narrow as its electrons' and holes', whose masses depend strongly on the functional, and whose real carriers often hop as small polarons."}}, "run_times": {"this_property": ["r²SCAN single point with band energies, 5 runs (38 atoms, 24 k-points): from 11 s (bands at 36 k-points) to 69 s (bands at 320 k-points) on 16 vCPUs (AMD EPYC), summing to 3.2 min.", "BoltzTraP2, band interpolation and Boltzmann transport (38 atoms, 18 bands, 278 irreducible k-points): 10 s on 4 vCPUs (AMD EPYC).", "Together these used 52 vCPU-minutes."]}}